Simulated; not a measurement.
{"formula": "ScCoSb", "space_group": "P-62m", "property": "magnetic ground state among collinear orders", "method": {"name": "r²SCAN", "program": "dft", "known_error": "On metals of V to Ni other than oxides and halides in our tests, it told rightly whether a magnet has a net moment or is an antiferromagnet in 82 of 96, made strong magnets' net moments 14% too large on average, and gave moments to 13 of 22 that have no magnetic order."}, "notes": ["The moments are spins alone, and a site's is that within a sphere whose radius is about 0.4 of its atom's shortest bond.", "The values with spin–orbit coupling rest on a further run, with no atom moved and the spins started along c. All the others leave it out.", "r²SCAN puts the magnetic metals Cr, Fe and Co too low in energy beside many of their compounds, so one that has been made can seem unstable, most of all where that element is among its competing phases.", "r²SCAN can give a metal moments that are too large, or that the real one lacks, and can choose the wrong order."], "caution": "Some of these results are doubtful; see the notes after them.", "values": {"magnetic_order": "antiferromagnetic", "kind_of_order_is_decided_in_this_method": true, "net_moment_μB_per_formula_unit": 0.0, "site_moments_μB": {"Co": [1.31, -1.31]}, "with_spin_orbit": {"sizes_of_spin_moments_μB": {"Co": 1.31}}, "without_it_on_the_same_k_points": {"sizes_of_spin_moments_μB": {"Co": 1.31}}, "list_of_orders": [{"order": "the ground state's order (spins opposed in none of the Co–Co pairs at 2.85 Å, all at 4.05 Å and none at 4.55 Å)", "energy_meV_per_magnetic_atom": -35}, {"order": "spins opposed in none of the Co–Co pairs at 2.85 Å, all at 4.05 Å and 2/3 at 4.55 Å", "energy_meV_per_magnetic_atom": -27}, {"order": "spins opposed in none of the Co–Co pairs at 2.85 Å, none at 4.05 Å and 2/3 at 4.55 Å", "energy_meV_per_magnetic_atom": -11.5}, {"order": "parallel spins", "energy_meV_per_magnetic_atom": 0}]}, "structure": {"cell": {"a": 6.782, "c": 4.05}, "sites": [["Sc", "3f", 0.4204, 0, 0], ["Co", "3g", 0.7577, 0, 0.5], ["Sb", "1a", 0, 0, 0], ["Sb", "2d", "1/3", "2/3", 0.5]], "relaxed_in": "r²SCAN", "starting_structure": "a guess, made by putting other elements into a structure that a learned potential had relaxed, and scaling its cell"}, "ground_state": {"method": "r²SCAN", "program": "dft", "energy_above_hull_meV_per_atom": 149}, "notes_on_the_results": {"notes": ["By their coarse meshes of k-points, the list's energies can be several meV off.", "Another structure of this formula, one built by analogy with a form of ScCoP, in space group Pnma, lies 51 meV per atom below the crystal.", "Spins are parallel out to 2.85 Å, and opposed in all of the Co–Co pairs at 4.05 Å and in none at 4.55 Å. The spins form alternating (001) layers, 4.1 Å apart.", "This is the lowest state found from 16 collinear starts. The list's distances and energies, per Co, are from rougher runs with fewer k-points, on one structure close to the final one. With the two compared states relaxed and with the full k-points, this state lies 30 meV per Co below parallel spins. The list leaves out further states, from +109 up."]}}